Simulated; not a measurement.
{"material": "amorphous SiO₂/largely crystalline HfO₂ with an oxide layer of 75% Y and 25% Ta", "family": "dipole layers between amorphous silica and largely crystalline hafnia", "design": {"dopant": "Y", "codopant": "Ta", "share": 25}, "added_cations_1e14_per_cm2": {"Ta": 1.81, "Y": 5.44}, "method": "Learned potentials made this structure. NEP89 quenched the two films, and PET-MAD relaxed them, and then, with every mass set to 25 u, melted the middle of the stack at 5000 K, held it at 3200 K for 4.5 ps, cooled it to 1400 K in 9 ps and then to 100 K, and relaxed it. r²SCAN at 500 eV (PAW, Γ point, dipole correction) then relaxed it for up to 12 steps, towards 0.12 eV/Å. Atoms tagged 0 stayed where the potentials put them, and those tagged 2 moved as one body. The undoped stacks' and crystalline oxides' values were calculated beforehand in the DFT code, with the same PAW files. A threshold shift is the vacuum step of a blank, which is the same stack with a layer of HfO₂, less this stack's.", "check_against_measurements": "This method missed its check: for six elements, differences between mean shifts were 0.32 V off, where 0.25 was allowed and predicting no change gives 0.44. That supports a large change's direction, and not its size. The other quantities are unchecked. Measured with Y alone, in other stacks: −0.14 V for 0.1 nm of its oxide, and −0.22 V for 0.7 nm (Zheng et al., IEEE Transactions on Electron Devices, 2022).", "limits": "There is no silicon channel, gate metal or fixed charge, and the layer was put at the interface by hand. The potentials have no explicit long-range electrostatics. PET-MAD's energies favour large dipoles more than r²SCAN's do, so it probably exaggerates differences between layers. The slab's free faces can set its gap. The melt's height is fixed by an assumed volume for each oxide, which the added thickness mostly repeats.", "note": "This is one small glass. Its step scatters from glass to glass by 0.6 to 1.2 V, depending on the layer, so only the mean of many is a prediction. A state's shares are as the DFT code divides it among the atoms, and another division would give other shares.", "zero_of_the_shifts": "The blank only adds HfO₂ to HfO₂, which should shift nothing, yet its vacuum step lies 0.26 ± 0.05 V from that of the stack with no layer, for an unknown cause. So the zero of these shifts is unsure by about that much, and those from the blank were mostly more negative than the measured ones. This layer's mean shift is negative from the blank and positive from the stack with no layer, so the calculation doesn't show which way it moves a threshold.", "threshold_shift_of_all_cells_V": {"mean": -0.205, "standard_error": 0.072, "cells": 128, "mean_from_the_stack_with_no_layer": 0.06}, "r2SCAN": {"vacuum_step_hafnia_less_silica_eV": -0.943, "slab_gap_eV": 4.373, "highest_filled_state_shares": {"O": 0.95, "Si": 0.0, "Hf": 0.05, "Y": 0.01, "Ta": 0.0}, "lowest_empty_state_shares": {"O": 0.4, "Si": 0.0, "Hf": 0.58, "Y": 0.0, "Ta": 0.03}, "threshold_shift_V": -0.323, "largest_force_left_eV_per_angstrom": 0.074, "dopants": {"Ta": {"effective_coordination_number": 5.21, "oxygen_bond_angstrom": 1.947, "share_of_its_oxygens_on_Si": 0.18, "share_of_its_oxygens_on_Hf": 0.64}, "Y": {"effective_coordination_number": 5.1, "oxygen_bond_angstrom": 2.258, "share_of_its_oxygens_on_Si": 0.43, "share_of_its_oxygens_on_Hf": 0.43}}, "Si_O_Si_bridges": 44, "oxygens_on_one_Si": 9, "O_O_bonds": 0}, "structure_from_the_learned_potentials": {"cell_angstrom": [10.5, 10.5, 29.0], "elements": "O O Si O O O O O O Si Si O Si Si Si O O O Si O O O Si O O O Si Si O O Si O O O Si O Si O O Si O O O O O Si O Si O Si Si O O Si Si Si O O O O O Si O O O O Si Si O O O O Hf O O Hf Hf O O Hf O O O Hf O O O O O O O O O Hf O O O Hf Hf O O Hf O Hf O O Hf O Hf O Hf O O O Hf O Hf Hf O O O O O Hf Hf O Hf Hf Hf Hf O O O O O O Hf O O O O Hf O O O Y O O Ta O Y Y O Ta Y Y O O O O O O O Y O O", "tags": "0111101110000010111110111110000101101110001000100110001101101110110101012112212111112221121122221122211112222121211112222211211211111122112222221111111111111111111111", "positions_angstrom": [[4.499, 5.243, 7.962], [1.741, 2.53, 9.877], [6.939, 6.278, 11.298], [6.449, 8.727, 13.872], [0.005, 8.449, 11.733], [5.368, 9.921, 7.791], [1.653, 8.91, 16.511], [9.568, 0.286, 10.49], [0.299, 6.471, 10.017], [0.792, 3.009, 8.612], [7.914, 2.068, 6.338], [8.447, 5.785, 8.471], [2.76, 0.124, 5.597], [0.438, 2.083, 5.827], [9.2, 6.632, 9.687], [2.792, 8.955, 5.184], [4.537, 4.351, 13.197], [8.934, 8.273, 9.68], [0.918, 7.101, 11.444], [6.607, 5.8, 12.777], [9.02, 9.279, 16.803], [0.823, 3.657, 5.442], [3.751, 8.367, 10.732], [6.071, 0.959, 9.76], [8.171, 9.293, 12.181], [7.835, 2.171, 11.192], [1.485, 2.33, 11.493], [3.788, 9.513, 7.985], [1.086, 4.467, 7.893], [6.609, 2.054, 5.332], [2.963, 7.455, 6.015], [4.345, 7.132, 9.858], [4.731, 3.863, 5.707], [6.557, 7.839, 11.149], [4.714, 5.611, 9.539], [4.02, 1.155, 5.179], [4.093, 3.692, 11.793], [2.362, 7.791, 11.254], [4.578, 8.851, 12.082], [8.201, 5.135, 7.014], [9.337, 1.757, 5.584], [6.716, 5.608, 6.445], [10.368, 2.533, 11.811], [8.079, 3.522, 7.042], [2.84, 0.066, 7.216], [6.01, 0.874, 8.207], [6.219, 5.416, 10.11], [5.057, 2.26, 5.865], [9.622, 5.495, 6.244], [9.338, 1.909, 10.64], [6.345, 1.491, 11.235], [3.342, 8.028, 7.492], [1.396, 0.926, 5.137], [5.08, 5.308, 6.432], [1.132, 0.568, 13.737], [1.405, 8.388, 15.027], [7.493, 1.018, 7.528], [1.759, 0.918, 12.249], [5.154, 2.526, 11.535], [1.676, 6.366, 6.032], [3.846, 4.604, 10.48], [6.399, 9.069, 12.251], [9.789, 2.793, 9.339], [4.261, 6.503, 5.634], [3.555, 9.549, 9.612], [1.069, 6.024, 12.62], [0.707, 5.04, 6.381], [9.287, 9.226, 10.99], [0.707, 1.94, 7.409], [2.532, 3.339, 12.218], [5.08, 1.998, 7.478], [8.515, 6.054, 11.038], [8.915, 4.733, 22.324], [5.452, 10.277, 20.234], [5.116, 8.303, 16.628], [3.664, 2.146, 23.429], [7.164, 2.147, 23.431], [4.451, 5.597, 17.885], [5.413, 6.095, 23.804], [1.851, 9.499, 18.349], [0.32, 3.362, 18.551], [1.866, 10.388, 20.243], [3.224, 8.049, 18.892], [5.152, 9.092, 18.558], [0.16, 8.869, 22.048], [8.916, 3.29, 23.853], [3.663, 8.868, 22.045], [1.359, 4.678, 15.592], [3.643, 2.746, 17.983], [3.668, 6.147, 21.846], [5.45, 7.525, 19.928], [8.866, 2.206, 19.7], [7.158, 8.867, 22.046], [8.908, 9.981, 22.331], [7.162, 6.148, 21.846], [8.909, 0.847, 23.804], [9.777, 5.764, 17.827], [10.488, 6.235, 19.66], [5.411, 9.985, 22.334], [7.168, 3.618, 22.038], [1.913, 3.288, 23.847], [0.414, 1.678, 19.804], [5.401, 2.348, 19.907], [6.216, 1.378, 16.217], [8.892, 4.912, 20.143], [0.164, 6.149, 21.844], [5.416, 4.735, 22.322], [5.412, 0.85, 23.81], [0.16, 7.392, 23.434], [8.647, 10.141, 19.847], [3.662, 7.393, 23.434], [5.781, 3.406, 15.874], [8.908, 8.536, 23.858], [5.387, 4.938, 20.172], [5.921, 6.484, 16.693], [2.097, 2.526, 20.287], [7.112, 6.351, 19.776], [0.162, 2.145, 23.428], [1.911, 6.093, 23.8], [3.666, 3.617, 22.036], [1.912, 0.846, 23.801], [0.16, 0.898, 21.845], [6.502, 0.099, 17.908], [7.072, 1.152, 19.623], [7.158, 7.392, 23.435], [9.354, 3.48, 16.27], [8.85, 3.759, 18.261], [1.911, 9.98, 22.329], [3.607, 1.372, 19.767], [3.751, 6.314, 19.703], [4.774, 0.473, 15.366], [7.051, 2.558, 17.991], [0.932, 0.854, 18.028], [1.881, 5.571, 20.007], [3.67, 0.898, 21.847], [1.912, 8.536, 23.857], [5.353, 3.747, 18.359], [4.887, 5.925, 15.131], [7.159, 0.898, 21.848], [0.164, 3.618, 22.034], [5.409, 8.539, 23.863], [1.916, 4.732, 22.322], [8.912, 6.095, 23.802], [5.414, 3.292, 23.849], [7.039, 5.142, 18.106], [8.587, 9.302, 14.559], [6.204, 0.232, 12.193], [2.657, 7.444, 14.65], [8.874, 8.779, 18.554], [1.92, 9.709, 14.136], [4.365, 9.033, 14.594], [9.253, 2.244, 14.441], [7.666, 3.522, 13.795], [6.303, 4.669, 14.308], [9.865, 5.647, 15.708], [2.652, 5.4, 14.038], [8.804, 7.425, 20.082], [7.781, 0.835, 15.175], [1.161, 1.818, 14.792], [7.191, 7.81, 18.173], [10.41, 7.776, 14.843], [7.478, 5.852, 15.432], [10.038, 0.234, 13.713], [1.601, 2.799, 16.842], [3.672, 10.492, 18.242], [0.246, 8.203, 18.842]]}, "structure_after_r2SCAN": {"cell_angstrom": [10.5, 10.5, 29.0], "elements": "O O Si O O O O O O Si Si O Si Si Si O O O Si O O O Si O O O Si Si O O Si O O O Si O Si O O Si O O O O O Si O Si O Si Si O O Si Si Si O O O O O Si O O O O Si Si O O O O Hf O O Hf Hf O O Hf O O O Hf O O O O O O O O O Hf O O O Hf Hf O O Hf O Hf O O Hf O Hf O Hf O O O Hf O Hf Hf O O O O O Hf Hf O Hf Hf Hf Hf O O O O O O Hf O O O O Hf O O O Y O O Ta O Y Y O Ta Y Y O O O O O O O Y O O", "tags": "0111101110000010111110111110000101101110001000100110001101101110110101012112212111112221121122221122211112222121211112222211211211111122112222221111111111111111111111", "positions_angstrom": [[4.499, 5.243, 7.962], [1.736, 2.545, 9.851], [6.861, 6.425, 11.197], [6.357, 8.816, 13.773], [-0.032, 8.573, 11.62], [5.368, 9.921, 7.791], [1.287, 9.025, 16.375], [9.52, 0.368, 10.399], [0.25, 6.542, 9.966], [0.792, 3.009, 8.612], [7.914, 2.068, 6.338], [8.447, 5.785, 8.471], [2.76, 0.124, 5.597], [0.438, 2.083, 5.827], [9.158, 6.704, 9.643], [2.792, 8.955, 5.184], [4.405, 4.465, 13.135], [8.894, 8.345, 9.575], [0.823, 7.179, 11.4], [6.42, 6.008, 12.657], [8.761, 9.494, 16.636], [0.823, 3.657, 5.442], [3.673, 8.389, 10.695], [6.042, 0.989, 9.756], [8.091, 9.384, 12.048], [7.788, 2.23, 11.171], [1.417, 2.413, 11.449], [3.788, 9.513, 7.985], [1.086, 4.467, 7.893], [6.609, 2.054, 5.332], [2.963, 7.455, 6.015], [4.263, 7.158, 9.825], [4.731, 3.863, 5.707], [6.475, 7.982, 10.985], [4.672, 5.651, 9.514], [4.02, 1.155, 5.179], [4.006, 3.757, 11.757], [2.316, 7.784, 11.275], [4.509, 8.919, 12.007], [8.201, 5.135, 7.014], [9.337, 1.757, 5.584], [6.716, 5.608, 6.445], [10.3, 2.638, 11.743], [8.079, 3.522, 7.042], [2.84, 0.066, 7.216], [6.01, 0.874, 8.207], [6.192, 5.501, 10.033], [5.057, 2.26, 5.865], [9.622, 5.495, 6.244], [9.281, 1.976, 10.582], [6.282, 1.572, 11.218], [3.342, 8.028, 7.492], [1.396, 0.926, 5.137], [5.08, 5.308, 6.432], [0.967, 0.746, 13.645], [1.187, 8.553, 14.868], [7.493, 1.018, 7.528], [1.672, 1.002, 12.176], [5.093, 2.611, 11.504], [1.676, 6.366, 6.032], [3.794, 4.647, 10.432], [6.326, 9.153, 12.156], [9.767, 2.844, 9.291], [4.261, 6.503, 5.634], [3.486, 9.573, 9.59], [0.866, 6.105, 12.584], [0.707, 5.04, 6.381], [9.228, 9.31, 10.883], [0.707, 1.94, 7.409], [2.441, 3.432, 12.17], [5.08, 1.998, 7.478], [8.451, 6.206, 11.019], [8.519, 5.048, 22.076], [5.057, 10.594, 19.986], [4.798, 8.577, 16.431], [3.267, 2.461, 23.181], [6.767, 2.462, 23.183], [4.121, 5.899, 17.624], [5.016, 6.41, 23.556], [1.464, 9.795, 18.141], [-0.047, 3.695, 18.404], [1.474, 10.694, 20.01], [2.855, 8.357, 18.678], [4.754, 9.391, 18.334], [-0.237, 9.185, 21.8], [8.52, 3.606, 23.605], [3.267, 9.184, 21.797], [1.134, 4.945, 15.451], [3.264, 3.054, 17.761], [3.271, 6.462, 21.597], [5.08, 7.818, 19.678], [8.485, 2.513, 19.481], [6.761, 9.183, 21.798], [8.512, 10.297, 22.083], [6.765, 6.464, 21.597], [8.512, 1.162, 23.555], [9.429, 6.045, 17.572], [10.128, 6.502, 19.417], [5.015, 10.3, 22.086], [6.771, 3.934, 21.789], [1.516, 3.604, 23.599], [0.029, 1.976, 19.588], [5.042, 2.652, 19.644], [6.001, 1.612, 15.982], [8.5, 5.207, 19.894], [-0.233, 6.465, 21.596], [5.02, 5.05, 22.074], [5.016, 1.165, 23.562], [-0.236, 7.707, 23.186], [8.278, 10.441, 19.649], [3.265, 7.708, 23.186], [5.485, 3.657, 15.701], [8.511, 8.852, 23.61], [5.003, 5.236, 19.921], [5.638, 6.778, 16.495], [1.724, 2.811, 20.049], [6.739, 6.626, 19.544], [-0.235, 2.461, 23.18], [1.515, 6.408, 23.552], [3.269, 3.932, 21.787], [1.515, 1.162, 23.553], [-0.237, 1.213, 21.596], [6.171, 0.363, 17.677], [6.706, 1.451, 19.39], [6.762, 7.708, 23.187], [9.164, 3.691, 16.067], [8.496, 4.045, 18.025], [1.515, 10.296, 22.081], [3.239, 1.68, 19.524], [3.382, 6.606, 19.442], [4.604, 0.69, 15.086], [6.72, 2.824, 17.747], [0.513, 1.137, 17.801], [1.517, 5.867, 19.774], [3.273, 1.213, 21.598], [1.515, 8.851, 23.608], [4.994, 4.019, 18.09], [4.683, 6.222, 14.892], [6.762, 1.214, 21.599], [-0.233, 3.934, 21.785], [5.012, 8.855, 23.615], [1.519, 5.048, 22.074], [8.516, 6.41, 23.554], [5.018, 3.608, 23.6], [6.687, 5.403, 17.881], [8.413, 9.517, 14.435], [6.116, 0.32, 12.177], [2.452, 7.635, 14.495], [8.523, 9.048, 18.391], [1.758, 9.91, 14.083], [4.188, 9.223, 14.381], [9.078, 2.45, 14.239], [7.457, 3.716, 13.654], [6.127, 4.881, 14.194], [9.643, 5.886, 15.456], [2.52, 5.576, 13.954], [8.436, 7.696, 19.871], [7.604, 1.073, 14.997], [0.964, 2.041, 14.631], [6.858, 8.076, 17.956], [10.189, 7.982, 14.6], [7.257, 6.067, 15.311], [9.88, 0.413, 13.567], [1.217, 3.099, 16.682], [3.281, 10.792, 17.995], [-0.101, 8.478, 18.706]]}, "run_times": ["melt and quench of 2 cells with the learned potential PET-MAD, 64 runs (166 atoms): 3,038 to 5,411 s each on 4 vCPUs (AMD EPYC).", "r²SCAN relaxation, 128 runs (166 atoms): 117 to 782 s each on 16 vCPUs (AMD EPYC, Intel Xeon).", "HSE06 single point, 4 runs (166 atoms): 373 to 841 s each on 16 vCPUs (AMD EPYC, Intel Xeon)."]}